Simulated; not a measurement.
{"material": "amorphous SiO₂/largely crystalline HfO₂ with an oxide layer of 50% Ge and 50% Rb, at 3.6×10¹⁴ cations/cm²", "family": "thinner and thicker dipole layers between amorphous silica and largely crystalline hafnia", "design": {"dopant": "Rb", "codopant": "Ge", "share": 50, "cations": 4}, "added_cations_1e14_per_cm2": {"Ge": 1.81, "Rb": 1.81}, "method": "Learned potentials made this structure. NEP89 quenched the two films, and PET-MAD relaxed them, and then, with every mass set to 25 u, melted the middle of the stack at 5000 K, held it at 3200 K for 4.5 ps, cooled it to 1400 K in 9 ps and then to 100 K, and relaxed it. r²SCAN at 500 eV (PAW, Γ point, dipole correction) then relaxed it for up to 12 steps, towards 0.12 eV/Å. Atoms tagged 0 stayed where the potentials put them, and those tagged 2 moved as one body. The undoped stacks' and crystalline oxides' values were calculated beforehand in the DFT code, with the same PAW files. A threshold shift is the vacuum step of a blank, which is the same stack with a layer of HfO₂, less this stack's. The blank's layer has as many cations as this one. What HSE06 adds to the blank is taken from a blank with eight. No cell was tested for whether bonds still join the silica to the hafnia.", "check_against_measurements": "At this dose the method failed its check. With La, Al and Y, mean shifts from the blank were 0.165 V off, where predicting no shift gives 0.166, though the three came out in the measured order. From the stack with no layer, which wasn't the check's zero, they were 0.05 V off. The measured values were interpolated or scaled from other doses, and the other elements and quantities are unchecked at this one. No measured shift was compared for Ge. No measured shift was compared for Rb.", "limits": "There is no silicon channel, gate metal or fixed charge, and the layer was put at the interface by hand. The potentials have no explicit long-range electrostatics. PET-MAD's energies favour large dipoles more than r²SCAN's do, so it probably exaggerates differences between layers. The slab's free faces can set its gap. The melt's height is fixed by an assumed volume for each oxide, which the added thickness mostly repeats.", "note": "This is one small glass. Its step scatters from glass to glass by 0.6 to 1.2 V, depending on the layer, so only the mean of many is a prediction. A state's shares are as the DFT code divides it among the atoms, and another division would give other shares.", "zero_of_the_shifts": "The blank only adds HfO₂ to HfO₂, which should shift nothing, yet its vacuum step lies 0.21 ± 0.05 V from that of the stack with no layer, for an unknown cause. So the zero of these shifts is unsure by about that much, and those from the blank were mostly more negative than the measured ones.", "threshold_shift_of_all_cells_V": {"mean": -0.811, "standard_error": 0.086, "cells": 125, "mean_from_the_stack_with_no_layer": -0.596}, "r2SCAN": {"vacuum_step_hafnia_less_silica_eV": -1.868, "slab_gap_eV": 3.613, "highest_filled_state_shares": {"O": 0.95, "Si": 0.0, "Hf": 0.05, "Ge": 0.0, "Rb": 0.0}, "lowest_empty_state_shares": {"O": 0.45, "Si": 0.0, "Hf": 0.55, "Ge": 0.0, "Rb": 0.0}, "threshold_shift_V": -0.378, "largest_force_left_eV_per_angstrom": 0.071, "dopants": {"Ge": {"effective_coordination_number": 3.98, "oxygen_bond_angstrom": 1.745, "share_of_its_oxygens_on_Si": 0.38, "share_of_its_oxygens_on_Hf": 0.62}, "Rb": {"effective_coordination_number": 7.75, "oxygen_bond_angstrom": 2.872, "share_of_its_oxygens_on_Si": 0.47, "share_of_its_oxygens_on_Hf": 0.74}}, "Si_O_Si_bridges": 44, "oxygens_on_one_Si": 9, "O_O_bonds": 0}, "structure_from_the_learned_potentials": {"cell_angstrom": [10.5, 10.5, 28.0], "elements": "O O O O Si Si O Si Si Si Si O O Si O O O O Si O O O Si O O O Si Si O Si Si Si Si O O O O Si O O O Si O Si O O O O Si O O O O O O Si Si O Si O O O O O Si O O O O Si O O Hf O O O O O O O O O O O O O O Hf O Hf O Hf O O Hf O O O O O Hf Hf O Hf O O O O O Hf O Hf Hf Hf O Hf O Hf O Hf O O O O O O Hf Hf Hf O Hf O O O Hf Hf Hf O O O O Hf Hf O O O Ge O O Ge Rb Rb O", "tags": "111001101011111101001001001001000101011101111011100000110100111010100101112111121122211222112212121121212222222112221212121211122212112121121112111111111", "positions_angstrom": [[1.403, 3.197, 10.672], [0.268, 6.541, 13.523], [2.226, 4.172, 13.983], [1.158, 9.436, 7.375], [10.282, 9.322, 8.181], [6.612, 5.21, 12.389], [5.196, 0.584, 13.19], [3.871, 9.848, 6.689], [2.458, 2.595, 14.125], [7.702, 5.45, 6.64], [3.784, 0.256, 9.572], [4.486, 7.223, 11.01], [0.912, 5.894, 10.962], [9.146, 6.229, 14.036], [4.285, 8.238, 13.669], [1.347, 2.107, 15.214], [6.388, 6.367, 6.441], [0.361, 0.75, 11.595], [8.786, 3.986, 9.034], [4.925, 8.612, 6.519], [10.256, 4.576, 9.156], [4.45, 1.598, 9.01], [5.206, 7.167, 7.202], [9.122, 9.685, 12.263], [5.641, 7.363, 8.767], [8.546, 9.056, 5.601], [4.195, 7.034, 12.588], [4.771, 2.083, 7.497], [7.656, 3.997, 5.906], [1.142, 4.647, 9.94], [1.164, 9.407, 5.763], [3.706, 4.853, 8.097], [9.131, 0.048, 6.004], [4.781, 5.014, 9.348], [3.899, 6.18, 7.162], [8.281, 3.36, 10.424], [9.299, 10.493, 7.634], [7.604, 2.617, 11.723], [6.632, 9.152, 12.117], [5.272, 5.878, 13.054], [9.624, 7.906, 7.72], [10.445, 9.694, 11.347], [2.663, 6.584, 12.645], [7.935, 8.878, 13.037], [4.772, 10.179, 10.702], [0.422, 7.996, 5.355], [2.416, 0.736, 10.251], [6.747, 5.953, 10.93], [5.45, 6.365, 10.013], [3.931, 3.467, 7.265], [6.352, 2.299, 7.365], [4.395, 0.877, 6.454], [0.125, 0.099, 5.297], [2.744, 9.601, 5.504], [0.124, 8.217, 17.823], [1.637, 1.703, 11.282], [9.46, 7.758, 6.085], [0.939, 8.494, 11.875], [7.792, 2.586, 6.711], [8.871, 6.288, 5.865], [7.813, 5.167, 13.542], [8.609, 2.498, 12.976], [9.865, 4.765, 14.729], [8.246, 1.367, 5.722], [5.884, 0.062, 11.822], [8.867, 2.793, 7.923], [2.391, 1.84, 12.702], [2.251, 5.004, 8.796], [7.91, 5.144, 8.246], [1.161, 6.902, 12.204], [3.472, 9.816, 8.277], [10.32, 9.418, 9.77], [1.81, 2.068, 17.169], [8.289, 10.203, 17.54], [1.408, 9.482, 22.7], [7.21, 7.7, 17.623], [8.626, 5.633, 18.951], [2.553, 4.055, 16.852], [2.316, 5.548, 19.105], [6.651, 5.984, 22.702], [2.341, 9.184, 15.661], [5.657, 0.479, 16.122], [1.723, 7.732, 20.883], [9.466, 9.487, 22.65], [9.463, 5.991, 22.657], [9.158, 2.012, 16.181], [5.387, 2.884, 18.214], [5.504, 0.734, 22.271], [4.253, 4.241, 20.69], [8.095, 5.987, 21.181], [5.651, 9.668, 18.435], [1.86, 9.182, 17.634], [4.253, 0.734, 20.685], [6.979, 4.236, 20.887], [5.105, 7.709, 18.381], [6.978, 0.735, 20.886], [0.171, 5.536, 17.199], [4.209, 5.994, 22.648], [5.409, 5.597, 18.431], [7.668, 9.424, 14.553], [5.507, 4.236, 22.274], [7.057, 4.183, 18.329], [6.977, 7.736, 20.889], [3.791, 4.289, 18.492], [1.726, 0.734, 20.883], [9.505, 0.736, 20.696], [9.465, 2.485, 22.652], [6.652, 9.486, 22.703], [1.724, 4.238, 20.877], [2.841, 9.483, 21.167], [4.21, 9.487, 22.64], [9.309, 1.292, 17.981], [4.509, 0.809, 18.528], [0.261, 0.734, 22.278], [9.504, 4.238, 20.698], [5.503, 7.735, 22.275], [8.08, 2.574, 19.041], [0.261, 4.235, 22.278], [8.998, 7.036, 15.458], [0.258, 7.733, 22.281], [2.995, 9.85, 19.156], [1.407, 5.98, 22.701], [5.166, 8.042, 16.205], [1.408, 2.488, 22.694], [8.433, 7.361, 12.999], [2.964, 2.481, 19.038], [8.417, 3.29, 14.874], [2.844, 5.986, 21.169], [8.093, 9.486, 21.179], [4.21, 2.486, 22.639], [0.328, 4.758, 19.001], [6.652, 2.485, 22.698], [6.929, 1.196, 11.29], [3.267, 7.699, 17.825], [8.095, 2.485, 21.177], [9.134, 7.025, 17.41], [2.842, 2.487, 21.165], [6.533, 2.693, 14.752], [2.755, 6.528, 15.408], [9.506, 7.732, 20.697], [0.636, 0.45, 17.621], [1.343, 5.2, 15.42], [6.869, 9.397, 16.417], [4.253, 7.734, 20.687], [0.313, 2.935, 18.399], [3.888, 2.344, 14.835], [5.371, 1.443, 14.694], [7.644, 4.398, 16.551], [3.221, 0.723, 17.081], [3.614, 8.059, 15.32], [10.441, 10.332, 14.684], [5.074, 4.892, 15.458], [6.366, 3.642, 12.092]]}, "structure_after_r2SCAN": {"cell_angstrom": [10.5, 10.5, 28.0], "elements": "O O O O Si Si O Si Si Si Si O O Si O O O O Si O O O Si O O O Si Si O Si Si Si Si O O O O Si O O O Si O Si O O O O Si O O O O O O Si Si O Si O O O O O Si O O O O Si O O Hf O O O O O O O O O O O O O O Hf O Hf O Hf O O Hf O O O O O Hf Hf O Hf O O O O O Hf O Hf Hf Hf O Hf O Hf O Hf O O O O O O Hf Hf Hf O Hf O O O Hf Hf Hf O O O O Hf Hf O O O Ge O O Ge Rb Rb O", "tags": "111001101011111101001001001001000101011101111011100000110100111010100101112111121122211222112212121121212222222112221212121211122212112121121112111111111", "positions_angstrom": [[1.354, 3.199, 10.652], [0.222, 6.494, 13.506], [2.102, 4.095, 13.9], [1.158, 9.436, 7.375], [10.282, 9.322, 8.181], [6.529, 5.153, 12.326], [5.188, 0.488, 13.185], [3.871, 9.848, 6.689], [2.402, 2.527, 14.029], [7.702, 5.45, 6.64], [3.742, 0.272, 9.552], [4.433, 7.203, 10.958], [0.846, 5.893, 10.931], [9.06, 6.166, 13.956], [4.239, 8.19, 13.591], [1.282, 1.96, 15.062], [6.388, 6.367, 6.441], [0.352, 0.735, 11.609], [8.786, 3.986, 9.034], [4.925, 8.612, 6.519], [10.25, 4.578, 9.124], [4.45, 1.598, 9.01], [5.206, 7.167, 7.202], [9.071, 9.672, 12.219], [5.641, 7.363, 8.767], [8.546, 9.056, 5.601], [4.129, 6.986, 12.521], [4.771, 2.083, 7.497], [7.656, 3.997, 5.906], [1.124, 4.65, 9.917], [1.164, 9.407, 5.763], [3.706, 4.853, 8.097], [9.131, 0.048, 6.004], [4.783, 4.997, 9.336], [3.899, 6.18, 7.162], [8.267, 3.346, 10.41], [9.299, 10.493, 7.634], [7.538, 2.573, 11.66], [6.594, 9.095, 12.014], [5.17, 5.796, 12.97], [9.624, 7.906, 7.72], [10.418, 9.688, 11.339], [2.602, 6.535, 12.597], [7.885, 8.826, 12.952], [4.667, 10.174, 10.719], [0.422, 7.996, 5.355], [2.331, 0.757, 10.133], [6.716, 5.941, 10.908], [5.43, 6.356, 9.99], [3.931, 3.467, 7.265], [6.352, 2.299, 7.365], [4.395, 0.877, 6.454], [0.125, 0.099, 5.297], [2.744, 9.601, 5.504], [0.022, 8.15, 17.663], [1.608, 1.695, 11.221], [9.46, 7.758, 6.085], [0.891, 8.481, 11.892], [7.792, 2.586, 6.711], [8.871, 6.288, 5.865], [7.713, 5.138, 13.48], [8.531, 2.446, 12.921], [9.773, 4.7, 14.622], [8.246, 1.367, 5.722], [5.836, 0.015, 11.783], [8.867, 2.793, 7.923], [2.457, 1.814, 12.585], [2.251, 5.004, 8.796], [7.91, 5.144, 8.246], [1.103, 6.882, 12.179], [3.472, 9.816, 8.277], [10.324, 9.409, 9.768], [1.696, 1.973, 17.028], [8.177, 10.117, 17.478], [1.283, 9.402, 22.55], [7.102, 7.628, 17.53], [8.485, 5.554, 18.83], [2.42, 3.972, 16.711], [2.201, 5.465, 18.963], [6.525, 5.903, 22.552], [2.24, 9.097, 15.523], [5.569, 0.434, 16.099], [1.597, 7.651, 20.733], [9.341, 9.406, 22.5], [9.337, 5.91, 22.507], [9.088, 1.92, 16.088], [5.265, 2.805, 18.082], [5.378, 0.654, 22.121], [4.128, 4.161, 20.54], [7.97, 5.907, 21.031], [5.534, 9.579, 18.347], [1.763, 9.105, 17.493], [4.128, 0.654, 20.535], [6.853, 4.156, 20.737], [4.988, 7.629, 18.275], [6.852, 0.655, 20.736], [0.053, 5.462, 17.086], [4.084, 5.914, 22.498], [5.285, 5.511, 18.306], [7.58, 9.346, 14.47], [5.382, 4.155, 22.124], [6.931, 4.108, 18.207], [6.852, 7.655, 20.739], [3.66, 4.208, 18.338], [1.601, 0.654, 20.733], [9.38, 0.655, 20.546], [9.339, 2.405, 22.502], [6.526, 9.405, 22.553], [1.598, 4.157, 20.727], [2.716, 9.403, 21.017], [4.085, 9.406, 22.49], [9.208, 1.197, 17.894], [4.403, 0.731, 18.373], [0.135, 0.653, 22.128], [9.379, 4.157, 20.548], [5.377, 7.654, 22.125], [7.968, 2.503, 18.908], [0.136, 4.154, 22.128], [8.881, 6.967, 15.372], [0.133, 7.652, 22.131], [2.873, 9.774, 19.02], [1.282, 5.9, 22.551], [5.078, 7.985, 16.112], [1.282, 2.407, 22.544], [8.414, 7.316, 12.901], [2.847, 2.39, 18.885], [8.344, 3.215, 14.807], [2.718, 5.905, 21.019], [7.968, 9.405, 21.029], [4.085, 2.406, 22.489], [0.205, 4.663, 18.871], [6.526, 2.405, 22.548], [6.865, 1.153, 11.23], [3.16, 7.62, 17.684], [7.97, 2.405, 21.027], [9.021, 6.947, 17.313], [2.717, 2.406, 21.015], [6.46, 2.634, 14.696], [2.713, 6.446, 15.3], [9.38, 7.652, 20.547], [0.526, 0.369, 17.509], [1.244, 5.179, 15.296], [6.766, 9.321, 16.334], [4.127, 7.653, 20.537], [0.2, 2.856, 18.27], [3.825, 2.312, 14.773], [5.296, 1.39, 14.66], [7.548, 4.345, 16.447], [3.099, 0.621, 16.94], [3.534, 7.991, 15.22], [10.356, 10.19, 14.642], [4.996, 4.83, 15.358], [6.29, 3.589, 12.013]]}, "run_times": ["melt and quench of 2 cells with the learned potential PET-MAD, 64 runs (153 atoms): 1,929 to 5,661 s each on 4 vCPUs (AMD EPYC, Intel Xeon).", "r²SCAN relaxation, 128 runs (153 atoms): 96 to 841 s each on 16 vCPUs (AMD EPYC, Intel Xeon).", "HSE06 single point, 4 runs (153 atoms): 446 to 728 s each on 16 vCPUs (AMD EPYC, Intel Xeon)."]}